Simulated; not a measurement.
{"formula": "BaSrO2", "space_group": "R-3m", "property": "doping limits", "method": {"name": "r²SCAN supercells of the charged native defects, at one k-point, corrected for their size, and set against HSE06's band edges", "program": "VASP 6.6.1, with our DFT code for the band edges and the permittivity, and pydefect 0.10.1 for the correction", "known_error": "Where two crystals' limits differed by 0.75 eV or more, the one with the lower value had reached the higher measured carrier density in 26 of 26 p-type pairs, mostly against three oxides, and 36 of 47 n-type ones, and in wide gaps the limits can be too hopeful by 0.7 eV or more."}, "notes": ["The limits are from vacancies of Ba, Sr and O; interstitial Ba, Sr and O; the antisites O on Ba, O on Sr, Ba on O and Sr on O. Net charges are in brackets, with any spin. With its electrons paired, each is taken at its usual charges, or, if it has none, at growing charges of both signs, up to one that is too great for it, and beyond 4 only as far as its ions' full charges lead. Unpaired electrons are tried where one of those states has a level for them. A listed state needn't be the defect's stable one anywhere in the gap, and at a high charge may include carriers that the host traps beside it. The supercell has 48 atoms, and its images lie 10.0 Å apart. There, at one mean-value k-point, away from Γ, VASP relaxed 55 defect structures with PBEsol, and then, with r²SCAN, each defect's best at each charge that it held. A relaxation stops, often at its first step in the second functional, once it is predicted to gain under 4 meV more in the first or 8 meV in the second, and that gain is counted. One that runs out of steps may have up to 50 meV left. The size correction (after Kumagai and Oba) uses a static permittivity of 28 to 29 by axis.", "A limit is the Fermi level at which the first of these native defects costs nothing, and says nothing of whether a dopant dissolves or is shallow.", "The remaining notes are on the crystal's structure and ground state.", "The gap in r²SCAN is typically 20 to 30% too narrow, by our tests."], "caution": "Some of these results are doubtful; see the notes after them.", "structure": {"cell": {"a": 3.775, "c": 18.621}, "sites": [["Ba", "3a", 0, 0, 0], ["Sr", "3b", 0, 0, 0.5], ["O", "6c", 0, 0, 0.2448]], "relaxed_in": "r²SCAN", "starting_structure": "a calculated one from the Materials Project"}, "values": {"host_band_gap_eV": 4.0, "p_type_limit_above_valence_band_eV": 0.49, "n_type_limit_below_conduction_band_eV": -0.27, "growth_for_these_limits": "the best for each doping"}, "ground_state": {"method": "r²SCAN", "program": "our DFT code", "energy_above_hull_meV_per_atom": 23, "magnetic_order": "none"}, "notes_on_the_results": {"notes": ["Aligned by the mean electrostatic potential, HSE06's valence-band top lies 0.74 eV below r²SCAN's, and its conduction-band bottom 0.32 eV above r²SCAN's, whose gap is 2.94 eV with the supercell's settings. The chemical potentials are bounded by the crystal's competing phases, calculated in our DFT code with r²SCAN at 0 K, and by O₂ at 1000 K and 1 bar, with free energies from CODATA and the NIST-JANAF tables. Any lower form of its own formula is ignored. These energies put the crystal 23 meV per atom above its competing phases of other formulas, which is within the functional's error, so it is taken as level with them, which narrows the chemical potentials' range or fixes them.", "p-type limit: 0.49 eV, counted from the valence-band top into the gap. With the Fermi level there, the O vacancy (2+) costs nothing. This is with chemical potentials, counted from the elements at 0 K, of −4.42 eV for Ba, −4.85 eV for Sr and −1.10 eV for O, in equilibrium with O₂ gas at 1000 K and 1 bar, solid BaO from the Materials Project and solid SrO from the Materials Project.", "In that growth, with the Fermi level at the valence-band top, the formation energies, in the order in which the donors would pin it, are −0.97 eV for the O vacancy (2+), 1.57 eV for Ba on O (4+), 1.58 eV for Sr on O (4+), 1.97 eV for interstitial Sr (2+), 3.84 eV for Sr on O (3+, spin 1/2), 4.58 eV for Ba on O (3+, spin 1/2), 3.16 eV for interstitial Ba (2+), 1.62 eV for the O vacancy (+, spin 1/2) and 7.17 eV for Sr on O (2+). Around the O vacancy (2+), its 3 nearest Sr (at first 2.62 Å away) move about 0.2 Å outwards, and its 3 nearest Ba (at first 2.73 Å away) move about 0.15 Å outwards.", "n-type limit: −0.27 eV, counted from the conduction-band bottom into the gap, and so inside the band. Only with the Fermi level there would the Ba vacancy (2−) cost nothing. In a gap this wide, the error in that edge leaves it open whether n-type doping is hindered. This is with chemical potentials, counted from the elements at 0 K, of −0.06 eV for Ba, −0.49 eV for Sr and −5.46 eV for O, in equilibrium with solid BaO from the Materials Project, solid SrO from the Materials Project and solid Ba₂O from our own calculations. The limit depends on how stable solid Ba₂O really is, for which only a predicted structure was used.", "In that growth, with the Fermi level at the conduction-band bottom, the formation energies, in the order in which the acceptors would pin it, are 0.54 eV for the Ba vacancy (2−), 1.25 eV for the Sr vacancy (2−), 3.97 eV for O on Ba (4−), 4.56 eV for O on Sr (4−), 2.71 eV for interstitial O (2−), 5.01 eV for O on Ba (3−, spin 1/2), 5.88 eV for O on Sr (3−, spin 1/2), 5.65 eV for O on Ba (2−), 6.23 eV for Ba on O (2−), 6.46 eV for O on Sr (2−), 7.47 eV for Sr on O (2−), 4.42 eV for the Ba vacancy (−, spin 1/2), 4.55 eV for interstitial O (−, spin 1/2), 5.06 eV for the Sr vacancy (−, spin 1/2), 6.41 eV for Ba on O (−, spin 1/2), 7.51 eV for Sr on O (−, spin 1/2), 8.62 eV for O on Ba (−, spin 1/2) and 9.39 eV for O on Sr (−, spin 1/2). Around the Ba vacancy (2−), its 6 nearest O (at first 2.73 Å away) move about 0.2 Å outwards.", "HSE06 often falls short in a gap this wide. DD-RSH-CAM, a hybrid whose exact exchange follows the crystal's screening in r²SCAN, puts the band edges 5.4 eV apart, by our DFT code and without spin–orbit coupling. In oxides that is often 0.5 eV or more too wide. With its edges in place of HSE06's, the same defects would give a p-type limit of 1.42 eV and an n-type limit of 0.17 eV. In our tests on four oxides and nitrides, published n-type limits lay within about 0.2 eV of DD-RSH-CAM's, and three p-type ones between the two hybrids'.", "The O vacancy (3+), O on Ba (2+), O on Ba (+), O on Sr (2+) and O on Sr (+) are left out, since each doesn't hold that charge here, and takes electrons from the valence band or from distant atoms. Ba on O (2+), Ba on O (4−), Ba on O (3−), Sr on O (4−) and Sr on O (3−) are left out, since each doesn't hold that charge here, and gives electrons to the conduction band or to distant atoms. Whether a defect holds a charge was tested only in PBEsol or r²SCAN, so a state that is left out might be held with the Fermi level between r²SCAN's band edge and HSE06's. Both limits lie beyond r²SCAN's own band edges, so such a state could pin the Fermi level sooner. A hole or an electron in a wide orbital that is made of a band's own states is taken to move with that band's edge from r²SCAN to HSE06. The formation energies above include that change, which is 0.74 eV for the Ba vacancy (−, spin 1/2) and 0.74 eV for the Sr vacancy (−, spin 1/2).", "The remaining notes are on the crystal's structure and ground state.", "Learned potentials relaxed some other structures of this formula and put them higher, and DFT didn't calculate them, so one may still be lower."]}, "run_times": {"this_property": ["Our DFT code, r²SCAN single point (4 atoms, 108 k-points): 3 s on 4 vCPUs (Intel Xeon 6975P-C).", "Our DFT code, HSE06 single point (4 atoms, 64 k-points): 4 s on 16 vCPUs (AMD EPYC).", "Our DFT code, r²SCAN single point with band energies (4 atoms, 256 k-points, bands at 4 k-points): 4 s on 4 vCPUs (AMD EPYC 9R45).", "Our DFT code, r²SCAN DFPT Γ-point phonons, permittivity and Born charges with their ground state (4 atoms, 108 k-points, further k-points of its own for the field's response): 30 s on 4 vCPUs (Intel Xeon Platinum 8259CL).", "pydefect, finite-size charge corrections, 82 runs: 2 to 4 s each on 4 vCPUs, summing to 3.8 min.", "Our DFT code, r²SCAN DFPT permittivity and Born charges with their ground state (4 atoms, 108 k-points, further k-points of its own for the field's response): 5 s on 4 vCPUs (AMD EPYC 9R45).", "Our DFT code, RPA@r²SCAN dielectric matrix at one q-point with its ground state (4 atoms, 4 k-points, 688 empty bands, 150 eV screening cutoff): 3 s on 4 vCPUs (AMD EPYC).", "Our DFT code, DD-RSH-CAM single point (4 atoms, 64 k-points): 10 s on 16 vCPUs (Intel Xeon).", "Its runs, timed or not, include those on the perfect crystal, and any on an element, but not those behind its hull of competing phases."]}}